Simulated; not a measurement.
{"formula": "CuAlSe2", "space_group": "R3m", "property": "orbital make-up of the electronic states", "method": {"name": "r²SCAN, with Löwdin's projections of the states", "program": "our DFT code", "known_error": "In our tests on 61 crystals, our DFT code and VASP agreed within 0.05 eV on a centre and 1 point on a share nine times in ten, but another choice of orbitals often changes a share by 10 to 60% of itself, and typically moves a centre by 0.1 eV, or by 0.3 for an early metal's d and 0.7 for a metal's p."}, "notes": ["Our DFT code projects the states on free atoms' orbitals, made orthogonal by Löwdin's method, and our own script averages over energy, so counts and shares are approximate.", "A shell's centre is the mean energy of the middle 80% of its filled states, over all its element's atoms, and its marks are the means around their 10% and 90% points. Its count includes its share of the bonds, so a formally empty shell has one too.", "Energies are from the Fermi level, and states are counted down to −12 eV, or −17 for Al 3p and Se 4p. A shell may have gaps between its marks, so its centre is a mean and needn't be a level. Weight in a distant band can pull a mark far out, and the centre too.", "Densities of states are of both spins, and are converged to about 5%, except beside narrow peaks and in dips. Those at the Fermi level are averaged over about 0.1 eV, so beside a steep edge they take in its tail.", "The rest of the states lies in shells that aren't named, such as most elements' outer s, or in no orbital, as between the atoms. Most metals' empty p shells aren't projected on, so their neighbours' counts and shares take in part of that weight.", "These states are calculated without spin–orbit coupling, which would split Se 4p.", "The remaining notes are on the crystal's structure and ground state.", "r²SCAN puts Cu's and Ag's filled d levels too high, so such a compound's gap is typically 0.6 to 1.1 eV too narrow, and can close."], "structure": {"cell": {"a": 3.974, "c": 19.153}, "sites": [["Cu", "3a", 0, 0, 0], ["Al", "3a", 0, 0, 0.4798], ["Se", "3a", 0, 0, 0.3599], ["Se", "3a", 0, 0, 0.8664]], "relaxed_in": "r²SCAN", "starting_structure": "a calculated one from the Alexandria database"}, "values": {"filled_shells": {"Cu 3d": {"electrons_per_atom": 9.8, "centre_eV": -2.38, "lower_mark_eV": -4.3, "upper_mark_eV": -1.4}, "Al 3p": {"electrons_per_atom": 1.6, "centre_eV": null, "lower_mark_eV": null, "upper_mark_eV": -3.2}, "Se 4p": {"electrons_per_atom": 4.7, "centre_eV": -4.84, "lower_mark_eV": -7.1, "upper_mark_eV": -2.1}}, "states_at_the_fermi_level_per_eV_per_atom": 0.043, "mean_states_per_eV_per_atom_in_ranges_from_the_fermi_level": {"−1.5 to 0 eV": 0.35, "−0.3 to 0 eV": 0.13, "0 to 0.3 eV": 0.019, "0 to 1.5 eV": 0.2}, "shares_at_the_fermi_level_percent": {"Se 4p": 43, "Cu 3d": 39, "Al 3p": 6, "the rest": 12}, "states_at_the_fermi_level_per_eV_per_atom_of_its_element": {"Cu 3d": 0.066, "Al 3p": 0.01, "Se 4p": 0.037}}, "ground_state": {"method": "r²SCAN", "program": "our DFT code", "energy_above_hull_meV_per_atom": 99, "magnetic_order": "none"}, "notes_on_the_results": {"notes": ["Part of Al 3p lies far down, among the s bands, which pull its lower mark down to −15.3 eV, and can pull its centre too, which comes out at −7.65 eV, so neither is given as a value.", "Within 1.5 eV of the Fermi level the density of states, per eV and atom and averaged over about 0.1 eV, is highest (1.02) at the lower end of that range. Within 1.5 eV of the Fermi level it is lowest (0.018) at +0.15 eV.", "The remaining notes are on the crystal's structure and ground state.", "The crystal lies 99 meV per atom above another structure of this formula, a measured one (COD 1542202) in space group I-42d."]}, "run_times": {"this_property": ["Our DFT code, r²SCAN single point with density of states (4 atoms, 11×11×11 k-mesh, 19×19×19 k-mesh for the density of states): 22 s on 16 vCPUs (AMD EPYC)."]}}